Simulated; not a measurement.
{"fragment": "NiCl2", "formula": "NiCl2", "covered_by": "Ni*, 18 in the cell, or 15.6 a nm²", "face": "NiSi₂(111)", "about": "Part of a network of reactions for the thermal atomic layer deposition of NiSi2 on itself. The slab was cut from the crystal at rev-vdW-DF2's lattice (a = 5.437 Å), and is 10.9 Å thick, with its lowest 50% of atoms held and Si outermost. In rev-vdW-DF2 it had the lowest surface energy of 18 endings of 9 low-index faces that aren't polar, each in its smallest cell, at chemical potentials midway between those of the film's equilibria with its two neighbouring solids. In rev-vdW-DF2's tests of this slab with Cl, CO and an adatom, a finer k-mesh than the energies' moved an energy of adsorption by up to 0.02 eV (2.5%), a wider cell (where the site was the same) by 0.009 eV (1.1%), and more held layers by 0.01 eV (1.2%), where the percentages are of those energies' mean size.", "method": "Plane-wave PAW DFT in our DFT code. rev-vdW-DF2 made the structures and vibrations, from starts that learned potentials proposed, and r²SCAN+rVV10, optB88-vdW and RPBE are single points on those structures. optB88-vdW is close kin to rev-vdW-DF2, so their agreement shows little. RPBE has no dispersion, so it binds large fragments too weakly, to the slab and to each other. A star marks what is adsorbed. Energies are electronic, with no zero-point energy unless they say so. PET-MAD ran with D3 dispersion. The slab is Ni36Si72, with its lowest 54 atoms held, in a cell of 1.15 nm² by 27.5 Å, with a dipole correction. Its k-mesh is 2×2 shifted for structures and 3×3 shifted for energies, which are extrapolated from a Gaussian smearing of 0.2 eV. Each energy had a search for lower electronic states. rev-vdW-DF2's also tested for a magnet, and the other methods have spin only where it found one. But r²SCAN+rVV10, which favours magnets, was tried with spin on this layer in any case. In a bond or a structure the slab's atoms are marked (s) and the layer's (l), and z is from the slab's highest atom under the layer alone. Atoms count as bonded within 1.22 times the sum of their covalent radii plus 0.1 Å, and hollows of different stacking aren't told apart. Wavenumbers are with the slab held still, so by the reduced mass the stretch of a bond to one of its atoms is too low, by up to about half where that atom is much the lighter. The layer is held still too, so the stretch of a heavy atom's bond to one of its light atoms can be several times too low. The layer serves as the surface. Its atoms stay near their places in the lowest arrangement found in which all touch the slab, and none of the slab's moves by over about 1.8 Å. Each energy is taken against that layer alone. Whatever the equation names is added to the whole layer. Whether such a layer would form, or last at a process's temperature, isn't tested here.", "the_layer_alone_in_rev-vdW-DF2": {"copies_by_their_bonds": {"Ni to 3 Ni and 4 Si": 9, "Ni to 1 Ni and 3 Si": 9}, "contacts_of_bonding_length_between_copies": {"Ni–Ni": 27}, "it_rebuilds_the_face": "It moves atoms of the slab by up to about 1.4 Å."}, "known_errors": ["Against 9 binding energies of H, O and small molecules on Ru, Rh and Ir, derived from measurements, the mean absolute error was 0.33 eV (29% of the mean size) in rev-vdW-DF2, 0.49 (43%) in r²SCAN+rVV10, 0.33 (29%) in optB88-vdW and 0.29 (25%) in RPBE. In rev-vdW-DF2, all of them were too strong. RPBE's error is mostly that of NH₃ and two alkanes, which it binds too weakly or not at all. In rev-vdW-DF2, 7 differences between them of over 0.2 eV (0.61 on average) were 25% off, and 100% had the right sign. So rev-vdW-DF2 missed our pass mark (0.2 eV and 25%, with differences under 50% off and 85% right in sign). Trends between faces are barely tested. No measured case had a halogen, a precursor or a large ligand, or was on Mo or a compound.", "In all 26 whole reactions that were checked against tabulated enthalpies (of metal halides, carbonyls and RuO₄), all four methods put the way from the gaseous precursor to the film too far uphill, by a mean 1.6 to 1.9 eV a molecule (47% to 57% of the mean size). Their spread doesn't show this error, and how it's shared among the steps is unknown.", "That check is of clean faces. Among spectators only two values were checked, water's binding among O on Ru and CO's barrier to burning among O on Rh (with 0.44 of a layer, against the measured 0.5), and the mean absolute error was 0.18 eV (20% of the mean size) in rev-vdW-DF2, 0.33 (37%) in r²SCAN+rVV10, 0.18 (21%) in optB88-vdW and 0.27 (30%) in RPBE. These are too few for a pass.", "A lower arrangement may exist. A fragment that is no step's reactant has seldom had such a start.", "Of 161 random states and tops on covered faces, a search twice as long from another seed found one lower by over 0.1 eV for 29 (18%), by 1.12 eV at most, and only a higher one for 25. It found one for 1 of the 2 that had none.", "In 14 random cases with no spin in the narrower cells, VASP's r²SCAN+rVV10 gave the saddles' heights over their two ends within 0.008 eV of this program's on average (1.0% of their mean size), and 0.04 eV at worst."], "search": "The learned potential PET-MAD relaxed 112 starts, and then 64 changes to the lowest. The starts brought the free molecule down onto the layer, and as that could bond its centre to the surface, 48 more were docked. Another learned potential relaxed the lowest again, with more starts. DFT relaxed 4 of the proposed structures.", "reaction": "NiCl2(g) → NiCl2*", "its_energy_eV": {"covered": {"rev-vdW-DF2": -3.62, "r²SCAN+rVV10": -3.5, "optB88-vdW": -3.52, "RPBE": -2.53, "range": "1.09 eV, 33% of their mean size (0.12 eV without RPBE)", "signs": "agree"}}, "in_rev-vdW-DF2": {"bonded": "Ni to 3 Ni and 1 Si; Cl to 1 Ni (×2)", "bonds_to_the_slab_Å": {"Ni1–Si(s)": [2.33], "Ni1–Ni(l)": [2.42, 2.43, 2.58], "Cl2–Ni(l)": [2.23], "Cl3–Ni(l)": [2.23]}, "own_bonds_Å": {"Ni1–Cl2": 2.17, "Ni1–Cl3": 2.17}, "bader_charge_e": -0.64, "bader_charges_e": {"Ni1": 0.31, "Cl2": -0.47, "Cl3": -0.47}, "work_function_eV": {"the_layer_alone": 4.96, "with_it": 5.35}, "wavenumbers_cm-1": "46 57 94 111 163 202 211 294 365", "structure_Å": "Ni1 0.00 0.00 1.94; Cl2 -1.98 0.09 2.82; Cl3 1.98 0.08 2.83; Si(s) 0.00 -1.63 0.28; Ni(l) 0.00 0.51 -0.59; Ni(l) -2.01 -0.46 0.66; Ni(l) 2.01 -0.46 0.66"}, "notes": ["So that value says nothing of the layer's effect, and isn't given."], "run_times": ["a search for a fragment's layers with the learned potential PET-MAD (135 atoms): 3,081 s on 16 vCPUs (AMD EPYC).", "anneals by molecular dynamics, and relaxations with a learned potential, and not DFT (126 atoms): 50 s on one shared H100.", "relaxations with a learned potential, and not DFT, 2 runs (126 to 129 atoms): 1 to 14 s each on one shared H100.", "rev-vdW-DF2 relaxation of a slab in our DFT code, 7 runs (126 to 129 atoms): 100 to 293 s each on 16 vCPUs (AMD EPYC, Intel Xeon).", "rev-vdW-DF2 single point on a slab in our DFT code, with a search for lower electronic states, 3 runs (126 to 129 atoms): 46 to 629 s each on 16 vCPUs (AMD EPYC, Intel Xeon).", "a search for a fragment's poses with the learned potential PET-MAD (129 atoms): 1,182 s on 16 vCPUs (AMD EPYC).", "r²SCAN+rVV10 single point on a slab in our DFT code, with a search for lower electronic states, 2 runs (126 to 129 atoms): 157 to 280 s each on 16 vCPUs (AMD EPYC).", "optB88-vdW single point on a slab in our DFT code, with a search for lower electronic states, 2 runs (126 to 129 atoms): 76 to 78 s each on 16 vCPUs (AMD EPYC).", "RPBE single point on a slab in our DFT code, with a search for lower electronic states, 2 runs (126 to 129 atoms): 65 to 69 s each on 16 vCPUs (AMD EPYC).", "r²SCAN+rVV10 single point on a slab in our DFT code, with a search for lower electronic states, 2 runs (126 to 129 atoms): 407 to 455 s each on 32 vCPUs (AMD EPYC).", "rev-vdW-DF2 force constants of an adsorbate by finite differences in our DFT code (129 atoms): 330 s on 16 vCPUs (AMD EPYC)."]}